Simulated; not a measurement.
{"formula": "C13H16F3NO", "space_group": "P-1", "property": "spin–orbit splittings at the band edges", "method": {"name": "r²SCAN with spin–orbit coupling", "program": "dft", "known_error": "In our tests on 11 semiconductors with no atom heavier than tellurium, r²SCAN's split-off energies were typically 5% under the measured ones (in Carrier and Wei, arXiv:cond-mat/0403409), while its gaps are usually too narrow, and its spin splittings have had only one test against measurement (Sakano et al., arXiv:1205.3005)."}, "notes": ["The bands, and so the gap, were made self-consistent with spin–orbit coupling, with no atom moved.", "The crystal has an inversion, which with time reversal keeps every level twofold, so no band's spins are split.", "Coordinates of k are in the reciprocal axes of the conventional cell.", "The remaining notes are on the crystal's structure and ground state.", "In a crystal of molecules, the gap in r²SCAN+rVV10 was typically 35 to 45% narrower than by G₀W₀ in our tests."], "structure": {"cell": {"a": 4.705, "b": 11.365, "c": 12.528, "alpha": 101.86, "beta": 99.71, "gamma": 102.66}, "sites": [["C", "2i", 0.0865, 0.3963, 0.1921], ["C", "2i", 0.1046, 0.6892, 0.5303], ["C", "2i", 0.1334, 0.8574, 0.424], ["C", "2i", 0.1673, 0.3199, 0.0949], ["C", "2i", 0.1704, 0.0287, 0.3221], ["C", "2i", 0.1919, 0.1991, 0.0941], ["C", "2i", 0.1896, 0.7315, 0.4296], ["C", "2i", 0.2367, 0.3727, 0.0087], ["C", "2i", 0.2391, 0.905, 0.3286], ["C", "2i", 0.2895, 0.134, 0.0067], ["C", "2i", 0.2879, 0.0803, 0.2317], ["C", "2i", 0.3368, 0.3077, 0.9226], ["C", "2i", 0.3646, 0.1884, 0.9222], ["H", "2i", 0.0688, 0.9792, 0.6894], ["H", "2i", 0.0821, 0.8556, 0.7997], ["H", "2i", 0.1063, 0.1498, 0.5847], ["H", "2i", 0.1358, 0.327, 0.4746], ["H", "2i", 0.0657, 0.6618, 0.3523], ["H", "2i", 0.1632, 0.6027, 0.5367], ["H", "2i", 0.2188, 0.7595, 0.6082], ["H", "2i", 0.1338, 0.8356, 0.2491], ["H", "2i", 0.2445, 0.9263, 0.5037], ["H", "2i", 0.2165, 0.4659, 0.0099], ["H", "2i", 0.2791, 0.0988, 0.4013], ["H", "2i", 0.3047, 0.0402, 0.0053], ["H", "2i", 0.3914, 0.35, 0.8561], ["H", "2i", 0.4406, 0.1355, 0.8557], ["H", "2i", 0.4265, 0.737, 0.4321], ["H", "2i", 0.4801, 0.9161, 0.3393], ["O", "2i", 0.4733, 0.9319, 0.7906], ["N", "2i", 0.1192, 0.144, 0.1804], ["F", "2i", 0.0535, 0.5064, 0.1746], ["F", "2i", 0.1719, 0.6611, 0.7859], ["F", "2i", 0.2982, 0.4234, 0.2873]], "relaxed_in": "r²SCAN+rVV10", "starting_structure": "a measured one from the Crystallography Open Database"}, "values": {"r²SCAN_gap_without_the_coupling_eV": 4.13, "r²SCAN_gap_with_the_coupling_eV": 4.13, "valence_top_at": "zone-boundary point k = (0, 0.5, 0)", "conduction_bottom_at": "zone-boundary point k = (0, 0.5, −0.5)", "valence_spin_splitting_meV": 0, "valence_spin_splitting_coefficient_α_eV_Å": 0, "conduction_spin_splitting_meV": 0, "conduction_spin_splitting_coefficient_α_eV_Å": 0}, "ground_state": {"method": "r²SCAN+rVV10", "program": "dft", "energy_above_hull_meV_per_atom": 184, "magnetic_order": "none"}, "notes_on_the_results": {"notes": ["Without the coupling, neither edge is a threefold level that lies clear of the other bands, so no split-off energy is given.", "The remaining notes are on the crystal's structure and ground state.", "Its volume ends 6% smaller than in the measured structure from which it began. The calculation leaves out thermal and zero-point expansion."]}, "run_times": {"this_property": ["r²SCAN single point, 2 runs (68 atoms): 10 s (16 k-points) and 23 s (80 k-points) on 16 vCPUs (AMD EPYC).", "r²SCAN single point with band energies, 2 runs (68 atoms, 16 k-points): 10 s (bands at 15 k-points) and 14 s (bands at 52 k-points) on 16 vCPUs (AMD EPYC).", "r²SCAN+SOC single point with band energies (68 atoms, 16 k-points, with a search for the band edges over many further k-points): 34 s on 16 vCPUs (AMD EPYC).", "Together these used 24 vCPU-minutes."]}}